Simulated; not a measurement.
{"formula": "AuSn4", "space_group": "I4_1/a", "property": "electric field gradients and quadrupole couplings", "method": {"name": "r²SCAN", "program": "dft", "known_error": "In our tests on 74 crystals, 83 quadrupole couplings of various elements lay typically 10% from the measured ones, and within 25% four times in five, though small ones can be far off."}, "notes": ["Spin–orbit coupling is left out, which can move the gradients at and beside Au and Sn. In our tests it moved some heavy elements' by next to nothing, and Bi's in Bi₂Se₃ by over half.", "The remaining notes are on the crystal's structure and ground state.", "r²SCAN puts grey tin, the reference for Sn, about 0.1 eV per atom too far below white tin, the metal (against the real difference in Mehl et al., arXiv:2010.07168). So a metal's formation energy can be about 0.1 eV too high for each Sn atom, as our fit to measured intermetallics also finds, with a wide scatter. That changes its energy above the hull only where elemental Sn is a competing phase."], "caution": "Some of these results are doubtful; see the notes after them.", "structure": {"origin_choice": 2, "cell": {"a": 6.309, "c": 13.118}, "sites": [["Au", "4a", 0, 0.25, 0.125], ["Sn", "16f", 0.186, 0.0258, 0.7171]], "relaxed_in": "r²SCAN", "starting_structure": "a calculated one from the Alexandria database"}, "values": {"sites": null}, "ground_state": {"method": "r²SCAN", "program": "dft", "energy_above_hull_meV_per_atom": 135, "magnetic_order": "none"}, "notes_on_the_results": {"notes": ["The gradients are for atoms at rest. Vzz is the tensor's principal value of largest size, in 10²¹ V/m², and η its asymmetry. C_Q is the size of eQVzz/h, for ¹⁹⁷Au, which has spin 3/2 and Q = +547 mb (Stone, IAEA, INDC(NDS)-0833, 2021). None is given as a value, since a gradient at Au didn't settle.", "The gradient at Au didn't settle, since its Vzz of about +0.98 changes by 0.28 on a coarser mesh of k-points.", "Vzz at other sites: Sn +4.92.", "At another element's site that isn't called unsure, a coarser mesh of k-points may change the gradient by up to a quarter, or by 0.04 × 10²¹ V/m² where it is small.", "The remaining notes are on the crystal's structure and ground state.", "Another structure of this formula, one from the Materials Project in space group Ccce, lies 48 meV per atom below the crystal."]}, "run_times": {"this_property": ["r²SCAN single point with electric field gradients, 2 runs (10 atoms, 800 eV cutoff): 24 s (800 k-points) and 47 s (1,600 k-points) on 16 vCPUs (AMD EPYC)."]}}